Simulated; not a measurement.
{"formula": "Ba2Sr6Ag", "space_group": "Fm-3m", "property": "magnetic moments under pressure", "method": {"name": "r²SCAN, from cells of slightly less and more volume with the shape and atoms relaxed, at 0 K", "program": "dft", "known_error": "In our tests of r²SCAN on three strongly magnetic metals, the net moment's fall with pressure was within 12% of the measured one in two of them, but three times too small in YFe₂, and in 29 crystals whose d ln m/d ln V was 1 or more, another meta-GGA found no magnetic order in half, and typically differed by a factor of two in the rest."}, "notes": ["The remaining notes are on the crystal's structure and ground state.", "r²SCAN can give a metal moments that are too large, or that the real one lacks, and can choose the wrong order."], "values": {"log_moment_slope_with_log_volume": 0.06, "hydrostatic_bulk_modulus_GPa": 12.5}, "structure": {"cell": {"a": 12.576}, "sites": [["Ba", "8c", 0.25, 0.25, 0.25], ["Sr", "24e", 0.2527, 0, 0], ["Ag", "4a", 0, 0, 0]], "relaxed_in": "r²SCAN", "starting_structure": "a calculated one from the Alexandria database"}, "ground_state": {"method": "r²SCAN", "program": "dft", "energy_above_hull_meV_per_atom": 13, "magnetic_order": "ferromagnetic"}, "notes_on_the_results": {"notes": ["With 2% less and more volume (steps of 0.02 in ln V), and the shape and atoms relaxed, in the same magnetic order, the pressure changes by +0.26 and −0.24 GPa, which is a bulk modulus of 12.5 GPa.", "The integral of the spin density's size, which is 0.45 μB per atom, changes by −0.15% when squeezed and by +0.10% when stretched, so d ln m/d ln V is 0.06. The net moment changes by +0.025 and −0.024 μB per formula unit."]}, "run_times": {"this_property": ["r²SCAN relaxation in a fixed cell, 3 runs (9 atoms, 6×6×6 k-mesh, spin-polarised): from 41 s (1 step) to 70 s (3 steps) on 16 vCPUs (Intel Xeon), summing to 2.8 min."]}}